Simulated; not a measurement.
{"formula": "KSnPS4", "space_group": "P2_1/c", "property": "refractive index and optical absorption", "method": {"name": "r²SCAN by independent particles, moved to HSE06's gap, without excitons, local fields, phonons or spin–orbit coupling", "program": "dft", "known_error": "In our tests on 54 crystals with direct gaps over 1.2 eV, it missed the refractive index measured below the gap by 3% on average, while Abbe numbers were about a quarter too high, and absorption near the edge was often only half the measured."}, "notes": ["Local fields, which are strong in a molecule or a molecular ion, would lower the index most along its bonds, and can halve the birefringence.", "The onsets share the error of HSE06's gap. In our tests on 150 semiconductors to which it gave 1 to 4 eV, HSE06 missed the measured gap by 0.3 eV on average, and was up to about 1 eV too narrow in ionic ones.", "The remaining notes are on the crystal's structure and ground state.", "The gap in r²SCAN is typically 20 to 30% too narrow, by our tests."], "caution": "The crystal's structure or ground state is in some doubt; see the notes after the results.", "structure": {"cell": {"a": 6.928, "b": 12.227, "c": 11.417, "beta": 128.96}, "sites": [["K", "4e", 0.1074, 0.1049, 0.3716], ["Sn", "4e", 0.299, 0.6285, 0.6148], ["P", "4e", 0.3437, 0.1621, 0.1336], ["S", "4e", 0.1293, 0.2354, 0.6458], ["S", "4e", 0.127, 0.0833, 0.9276], ["S", "4e", 0.3886, 0.75, 0.8494], ["S", "4e", 0.4911, 0.5466, 0.1963]], "relaxed_in": "r²SCAN", "starting_structure": "a measured one from the Crystallography Open Database"}, "values": {"refractive_index_at_long_wavelengths": 2.32, "electronic_permittivity": 5.4, "refractive_index_at_589_nm": 2.5, "refractive_index_at_589_nm_by_polarisation": {"at 12° from c": 2.33, "along b": 2.56, "at 51° from a": 2.58}, "birefringence_at_long_wavelengths": 0.176, "birefringence_at_589_nm": 0.252, "abbe_number": null, "onset_of_direct_absorption_at_1_per_μm_eV": 2.69, "onset_above_band_gap_eV": 0.13, "onset_of_direct_absorption_at_10_per_μm_eV": 3.06, "direct_absorption_at_589_nm_per_μm": 0, "efficiency_of_an_ideal_solar_cell_0.5_μm_thick_by_direct_absorption_percent": 8.9}, "ground_state": {"method": "r²SCAN", "program": "dft", "energy_above_hull_meV_per_atom": 0, "magnetic_order": "none"}, "notes_on_the_results": {"notes": ["Every transition is moved up by 0.44 eV, which makes the least direct gap 2.57 eV, as in HSE06. That is also its band gap, to within 0.02 eV.", "The transition across r²SCAN's least direct gap, at Γ, is weak: its Kane energy 2|p|²/m is 0.43 eV, as a mean over polarisations. The first transition at that point whose mean Kane energy is 1 eV or more lies 1.49 eV higher.", "Some polarisation reaches 1 per μm at 2.58 eV, and at 3.02 eV all of them do, a spread of 0.44 eV. The first polarisation lies along b and the last at 3° from c, 90° apart.", "Up to 10 eV, the mean ε₂, smoothed, has peaks of 2.4 at 3.2 eV, 7.5 at 5.4 eV and 6.2 at 8.2 eV.", "The mean index rises by 0.1933 from 656 to 486 nm, for an Abbe number of 7.7, which doesn't count, since the crystal absorbs at or near those wavelengths.", "Sunlight (AM1.5G) offers 5.5 mA/cm² above the band gap of 2.56 eV, of which a film 500 nm thick on a mirror, with no reflection at its front, absorbs 4.3. With only the radiative loss of a perfect absorber with that gap, a film's efficiency would be 8.9%.", "The remaining notes are on the crystal's structure and ground state.", "Its volume ends 8% larger than in the measured structure from which it began, which is beyond the usual error."]}, "run_times": {"this_property": ["HSE06 single point with band energies (28 atoms, 12 k-points, bands at 5 k-points): 85 s on 32 vCPUs (AMD EPYC).", "r²SCAN single point with independent-particle optics, 2 runs (28 atoms, 24 k-points): 22 s (1 k-point for the optics, 50 empty bands) and 16 min (134 empty bands) on 16 vCPUs (AMD EPYC).", "Together these used 5.1 vCPU-hours."]}}